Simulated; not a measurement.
{"formula": "CuAu2InO6", "space_group": "C2/c", "property": "band gap under pressure", "method": {"name": "r²SCAN+rVV10, from cells of slightly less and more volume with the shape and atoms relaxed, at 0 K", "program": "dft", "known_error": "In our tests of r²SCAN on nine mostly stiff crystals without moments, the gap's dE/d ln V was on average 1.0 eV from the measured one and its dE/dP 7 meV per GPa, though a soft crystal's error per GPa can be many times that."}, "notes": ["Its molecules, chains or layers are only weakly bound to one another, so the modulus, and any slope per GPa, is rough.", "The slopes leave out spin–orbit coupling, which can change them.", "The remaining notes are on the crystal's structure and ground state.", "r²SCAN binds monovalent Cu in oxides too weakly against divalent Cu and the metal, by about 0.1 eV for each Cu atom in our test against measurement. So it makes Cu₂O unstable against CuO and Cu, though the real one is stable.", "r²SCAN+rVV10 puts Cu's and Ag's filled d levels too high, so such a compound's gap is typically 0.8 to 1.5 eV too narrow, and can close."], "caution": "Some of these results are doubtful; see the notes after them.", "values": {"gap_slope_with_pressure_meV_per_GPa": null, "gap_slope_with_log_volume_eV": null, "least_direct_gap_slope_with_log_volume_eV": 3.1, "hydrostatic_bulk_modulus_GPa": 62.0}, "structure": {"cell": {"a": 11.459, "b": 6.509, "c": 7.006, "beta": 103.86}, "sites": [["Cu", "4e", 0, 0.1214, 0.25], ["Au", "8f", 0.247, 0.3656, 0.2444], ["In", "4e", 0, 0.6305, 0.25], ["O", "8f", 0.069, 0.3309, 0.1358], ["O", "8f", 0.079, 0.0884, 0.6492], ["O", "8f", 0.195, 0.3876, 0.8587]], "relaxed_in": "r²SCAN+rVV10", "starting_structure": "a calculated one from the Alexandria database"}, "ground_state": {"method": "r²SCAN+rVV10", "program": "dft", "energy_above_hull_meV_per_atom": 44, "band_gap_eV": 0.73, "band_gap_with_spin_orbit_eV": 0.72, "magnetic_order": "none"}, "notes_on_the_results": {"notes": ["With 2% less and more volume (steps of 0.02 in ln V), and the shape and atoms relaxed, the pressure changes by +1.35 and −1.13 GPa, which is a bulk modulus of 62.0 GPa. Each 1% of volume changes a by −0.08%, b by −0.31% and c by 1.32%, and the angles too.", "The r²SCAN+rVV10 gap changes by −57 meV when squeezed and by +42 meV when stretched. Those make no single slope. The squeezed side alone gives a dE/d ln V of 2.87 eV and the stretched side 2.09, and neither counts as a result.", "The least direct gap changes by −59 meV when squeezed and by +65 meV when stretched, so its dE/d ln V is 3.10 eV and its dE/dP is −50.0 meV per GPa."]}, "run_times": {"this_property": ["r²SCAN+rVV10 relaxation in a fixed cell, 9 runs (20 atoms, 180 k-points): from 15 s (1 step) to 38 s (5 steps) on 16 vCPUs (AMD EPYC), summing to 4.4 min.", "r²SCAN+rVV10 single point with band energies, 3 runs (20 atoms, 96 k-points, bands at 47 k-points): 10 to 16 s each on 16 vCPUs (AMD EPYC), summing to 37 s.", "Together these used 81 vCPU-minutes."]}}